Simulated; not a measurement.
{"formula": "Cs2Ni3Te4", "space_group": "Fmmm", "property": "relaxed structure and formation energy", "method": {"name": "r²SCAN+rVV10", "program": "dft"}, "notes": ["A learned potential took the relaxation's first steps, and DFT finished it. No distortion of lower symmetry was looked for, except any that an order of spins or orbitals brings, so the crystal may be unstable against one.", "The values with spin–orbit coupling rest on a further run, with no atom moved. All the others leave it out.", "The hull is built from a list of measured and predicted phases of these elements, in the same method. Most of those were relaxed by a learned potential and then loosely by DFT, which in a few left the potential's cell as it was.", "In our tests the cohesive energies of 22 transition metals missed by 0.4 eV per atom on average, and a compound carries its elements' errors in proportion.", "A label such as Ni1 counts that element's sites, in the structure's order.", "The formation energy is relative to bcc Cs, ferromagnetic fcc Ni and trigonal Te.", "Without spin–orbit coupling, a narrow gap in r²SCAN+rVV10 of a compound of Sb, Te, Hg or Tl can be too wide as well as too narrow."], "caution": "Some of these results are doubtful; see the notes after them.", "values": {"formation_energy_eV_per_atom": -0.558, "energy_above_hull_meV_per_atom": 26, "cohesive_energy_eV_per_atom": 3.48, "band_gap_eV": 0.55, "gap_is_direct": false, "least_direct_gap_eV": 0.73, "density_g_per_cm3": 5.75, "volume_Å3_per_atom": 30.55, "magnetic_order": "none", "formation_energy_with_spin_orbit_eV_per_atom": -0.551, "band_gap_with_spin_orbit_eV": 0.54, "least_direct_gap_with_spin_orbit_eV": 0.72, "dimensions_of_bonding": 3, "is_polar": false, "nearest_neighbours_Å": {"Ni–Te": 2.5, "Cs–Te": 3.83}, "neighbours": {"Cs": "8 Te (2 at 3.83, 4 at 3.85 and 2 at 4.00 Å) and 6 Ni (4 at 3.94 and 2 at 3.95 Å)", "Ni1": "4 Te at 2.50 Å [NiTe₄ square, angles 81 to 99°]", "Ni2": "4 Te at 2.50 Å [NiTe₄ square, angles 81 to 99°]", "Te": "3 Ni at 2.50 Å and 4 Cs (1 at 3.83, 2 at 3.85 and 1 at 4.00 Å)"}, "shortest_distances_of_other_pairs_Å": {"Ni–Ni": 3.29}, "lowest_mixture_of_other_formulas": [{"formula": "Ni3Te2", "space_group": "R32", "share_of_atoms": 0.556, "formation_energy_eV_per_atom": -0.168, "structure_is_by_analogy": true}, {"formula": "Cs2Te2", "space_group": "Pbam", "share_of_atoms": 0.444, "formation_energy_eV_per_atom": -1.103, "structure_is_from": "the Materials Project"}], "energy_above_that_mixture_meV_per_atom": 26}, "structure": {"cell": {"a": 6.599, "b": 11.396, "c": 14.622}, "sites": [["Cs", "8i", 0, 0, 0.3517], ["Ni", "4a", 0, 0, 0], ["Ni", "8e", 0.25, 0.25, 0], ["Te", "16m", 0, 0.1669, 0.1111]], "relaxed_in": "r²SCAN+rVV10", "before_relaxation": {"source": "a calculated one from the Open Quantum Materials Database", "space_group": "Fmmm", "cell": {"a": 6.676, "b": 11.483, "c": 14.839}, "sites": [["Cs", "8i", 0, 0, 0.3521], ["Ni", "4a", 0, 0, 0], ["Ni", "8e", 0.25, 0.25, 0], ["Te", "16m", 0, 0.1671, 0.1103]]}}, "notes_on_the_results": {"notes": ["With a gap as narrow as this crystal's, r²SCAN+rVV10 can put the wrong valley lowest, as it does in Ge.", "Through its 4 Te, each Ni shares edges with 4 Ni. That count leaves out Cs.", "The Ni₃Te₂ in the mixture lies 9 meV per atom below a measured form, which is in space group P2_1/m (COD 1533591).", "Another structure of this formula, one built by analogy with a form of Cs₂Ni₃S₄, in space group P6_3/mmc, lies 13 meV per atom above the crystal.", "No lower state came from starting with parallel spins.", "The band gap is indirect, from a point near k = (0.67, 0, 0) to a point near k = (0.42, 0.03, 1). The least direct gap lies at a point near k = (0.69, 0, 0). Here k is in the reciprocal axes of the conventional cell."], "on_the_method": {"known_error": "On compounds with a large volume per atom in our tests, it missed measured formation enthalpies by 0.06 eV per atom and volumes by 1.7% on average. Its competing phases and elements may have used any of our builds. Put on one zero, their energies agreed within 0.13 meV per atom in nine of ten, but about one magnetic run in fifty ended in another state."}}, "run_times": {"relaxation_and_ground_state": ["The learned potential PET-OMat, first guess at the structure, which DFT may not use (9 atoms): 9 s on 4 vCPUs (AMD EPYC).", "r²SCAN+rVV10 single point, 6 runs (9 atoms): from 11 s (48 k-points, light settings) to 28 s (192 k-points) on 4 vCPUs (Intel Xeon), summing to 1.9 min.", "r²SCAN+rVV10 relaxation (9 atoms, 63 k-points, 5 steps): 8 s on 16 vCPUs (Intel Xeon).", "r²SCAN+rVV10 single point with band energies, 2 runs (9 atoms, 96 k-points): 6 s (bands at 89 k-points) and 12 s (bands at 66 k-points) on 16 vCPUs.", "r²SCAN+rVV10 single point with band energies, 2 runs (9 atoms, 96 k-points): 29 s (bands at 35 k-points) and 33 s (bands at 10 k-points) on 4 vCPUs (Intel Xeon).", "r²SCAN+rVV10+SOC single point with band energies (9 atoms, 48 k-points, bands at 14 k-points): 14 s on 16 vCPUs (Intel Xeon).", "Together these used 23 vCPU-minutes."]}}